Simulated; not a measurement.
{"formula": "PrBiO2Cl2", "space_group": "P4mm", "property": "refractive index and optical absorption", "method": {"name": "r²SCAN by independent particles, moved to HSE06's gap, without excitons, local fields, phonons or spin–orbit coupling", "program": "Our DFT code (and our DFT code for the ground state's spin–orbit coupling)", "known_error": "We have no test with 4f electrons held in the core, and in our tests on 54 other crystals with direct gaps over 1.2 eV, it missed the refractive index measured below the gap by 3% on average."}, "notes": ["If p, d or f levels of Bi form a band edge, spin–orbit coupling mixes them, which can shrink the spread between polarisations. The 4f electrons of Pr are held in the core, so every transition from or to them is missing, and the real crystal can absorb light below these onsets.", "The onsets share the error of HSE06's gap. In our tests on 56 compounds of Tl, Pb or Bi, HSE06 without spin–orbit coupling missed the measured gap by 0.5 eV on average, and was usually too wide.", "The remaining notes are on the crystal's structure and ground state.", "Pr is calculated as trivalent, with its 4f electrons held in the core, so their moment and levels are left out. Its PAW file is pslibrary's, regenerated with an added f projector that was set by agreement with VASP.", "Pr's filled 4f level can really lie above the anions' bands, and narrow the gap greatly.", "The gap in r²SCAN is usually too narrow, unless a real 4f level lies inside it.", "With spin–orbit coupling a gap in r²SCAN is usually too narrow, so it needn't be nearer the real one than the gap without."], "structure": {"cell": {"a": 3.993, "c": 7.114}, "sites": [["Pr", "1a", 0, 0, 0], ["Bi", "1b", 0.5, 0.5, 0.3473], ["O", "2c", 0.5, 0, 0.1877], ["Cl", "1a", 0, 0, 0.5673], ["Cl", "1b", 0.5, 0.5, 0.8396]], "relaxed_in": "r²SCAN", "starting_structure": "a calculated one, made by putting other elements into a structure from the Materials Project or the Crystallography Open Database and relaxing it with the learned potential PET-OMat"}, "values": {"refractive_index_at_long_wavelengths": 2.17, "electronic_permittivity": 4.7, "refractive_index_at_589_nm": 2.23, "refractive_index_at_589_nm_by_polarisation": {"across c": 2.26, "along c": 2.18}, "birefringence_at_long_wavelengths": 0.074, "birefringence_at_589_nm": 0.079, "abbe_number": 26, "onset_of_direct_absorption_at_1_per_μm_eV": 3.95, "onset_above_band_gap_eV": 0.36, "onset_of_direct_absorption_at_10_per_μm_eV": 5.07, "direct_absorption_at_589_nm_per_μm": 0, "efficiency_of_an_ideal_solar_cell_0.5_μm_thick_by_direct_absorption_percent": 0.1}, "ground_state": {"method": "r²SCAN", "program": "Our DFT code, and our DFT code for spin–orbit coupling", "energy_above_hull_meV_per_atom": 0, "magnetic_order_without_4f_moments": "none"}, "notes_on_the_results": {"notes": ["Every transition is moved up by 0.65 eV, which makes the least direct gap 3.87 eV, as in HSE06. The band gap in HSE06 is 3.59 eV, and without phonons nothing is absorbed between the two.", "The transition across r²SCAN's least direct gap, at Z, is allowed: its Kane energy 2|p|²/m is 2.13 eV, as a mean over polarisations (0.00 across c and 6.4 along c).", "Some polarisation reaches 1 per μm at 3.88 eV, and at 4.35 eV all of them do, a spread of 0.48 eV. By axis, it is first reached at 4.35 eV across c and 3.88 eV along c.", "Up to 11 eV, the mean ε₂, smoothed by 0.1 eV, has peaks of 9.0 at 6.7 eV, 6.5 at 8.3 eV and 5.8 at 8.9 eV.", "The mean indices, the absorption, its onsets and the efficiency are from n and k averaged over the three principal polarisations, whose permittivities are the eigenvalues of the complex tensor. The electronic permittivity is the mean of those eigenvalues in the static limit, and so needn't be the mean index squared.", "Spin–orbit coupling, which is left out, narrows the least direct gap by an estimated 0.40 eV, and may move the onsets by as much. A solar cell's efficiency could be far from this one. That estimate is from r²SCAN's gaps with and without the coupling, in our DFT code.", "The remaining notes are on the crystal's structure and ground state.", "The earlier builds can't add it with PAW files that hold 4f electrons in the core. The two runs' gaps are 2.64 eV with the coupling and 3.04 eV without it, and the gap that is given adds that change to the ground state's own."]}, "run_times": {"this_property": ["Our DFT code, HSE06 single point with band energies (6 atoms, 75 k-points, bands at 4 k-points): 30 s on 16 vCPUs (Intel Xeon).", "Our DFT code, r²SCAN single point with independent-particle optics (6 atoms, 150 k-points, 75-point k-mesh for the optics, 54 bands, k·p interpolation between the k-points): 48 s on 4 vCPUs (Intel Xeon).", "Our DFT code, r²SCAN single point with independent-particle optics (6 atoms, 150 k-points, 1 k-point for the optics, 17 empty bands): 18 s on 4 vCPUs (Intel Xeon).", "Together these used 12 vCPU-minutes."]}}